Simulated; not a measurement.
{"formula": "K2NdP5O15", "space_group": "Cc", "property": "orbital make-up of the electronic states", "method": {"name": "r²SCAN, with Löwdin's projections of the states", "program": "our DFT code", "known_error": "In our tests on 61 crystals, our DFT code and VASP agreed within 0.05 eV on a centre and 1 point on a share nine times in ten, but another choice of orbitals often changes a share by 10 to 60% of itself, and typically moves a centre by 0.1 eV, or by 0.3 for an early metal's d and 0.7 for a metal's p."}, "notes": ["Our DFT code projects the states on free atoms' orbitals, made orthogonal by Löwdin's method, and our own script averages over energy, so counts and shares are approximate.", "A shell's centre is the mean energy of the middle 80% of its filled states, over all its element's atoms, and its marks are the means around their 10% and 90% points. Its count includes its share of the bonds, so a formally empty shell has one too.", "Energies are from the valence-band top, and states are counted down to −12 eV, or −17 for K 3p. A shell may have gaps between its marks, so its centre is a mean and needn't be a level. Weight in a distant band can pull a mark far out, and the centre too.", "The shares of the highest filled and the lowest empty state are means over any states that are degenerate with them. Those within 0.3 eV can differ, since a flatter band nearby can outweigh that state.", "The d shell of Nd is wide enough to take in part of the neighbours' states, so its weight in the filled states can be too high.", "The remaining notes are on the crystal's structure and ground state.", "Nd is calculated as trivalent, with its 4f electrons held in the core, so their moment and levels are left out. Its PAW file is pslibrary's, regenerated with an added f projector that was set by agreement with VASP.", "The gap in r²SCAN is usually too narrow, but the 4f levels that are left out, above all Pr's and Tb's, can really lie inside a wide gap, and make the real one narrower still."], "caution": "Some of these results are doubtful; see the notes after them.", "values": {"filled_shells": {"K 3p": {"electrons_per_atom": 6.0, "centre_eV": -10.81, "lower_mark_eV": -10.9, "upper_mark_eV": -10.7}, "Nd 5d": {"electrons_per_atom": 1.1, "centre_eV": -3.65, "lower_mark_eV": -5.8, "upper_mark_eV": -1.1}, "P 3p": {"electrons_per_atom": 1.1, "centre_eV": -5.56, "lower_mark_eV": -10.0, "upper_mark_eV": -1.8}, "O 2p": {"electrons_per_atom": 5.0, "centre_eV": -2.76, "lower_mark_eV": -7.0, "upper_mark_eV": -0.5}}, "shares_within_0.3_eV_of_the_valence_band_top_percent": {"O 2p": 97, "P 3p": 1, "the rest": 2}, "shares_within_0.3_eV_of_the_conduction_band_bottom_percent": {"Nd 5d": 4, "O 2p": 4, "P 3p": 1, "the rest": 92}, "shares_of_the_highest_filled_state_percent": {"O 2p": 98, "the rest": 2}, "shares_of_the_lowest_empty_state_percent": {"O 2p": 2, "Nd 5d": 2, "the rest": 96}}, "structure": {"cell": {"a": 8.426, "b": 11.569, "c": 13.31, "beta": 90.7}, "sites": [["K", "4a", 0, 0.1167, 0], ["K", "4a", 0.1748, 0.1946, 0.3039], ["Nd", "4a", 0.1808, 0.4062, 0.8073], ["P", "4a", 0.0149, 0.1056, 0.7319], ["P", "4a", 0.1051, 0.391, 0.5283], ["P", "4a", 0.3604, 0.1269, 0.7154], ["P", "4a", 0.3673, 0.0764, 0.4989], ["P", "4a", 0.3738, 0.3035, 0.0487], ["O", "4a", 0.0168, 0.2276, 0.7676], ["O", "4a", 0.0333, 0.2645, 0.5205], ["O", "4a", 0.1801, 0.4154, 0.4295], ["O", "4a", 0.1942, 0.0584, 0.7239], ["O", "4a", 0.2052, 0.401, 0.6212], ["O", "4a", 0.2042, 0.0495, 0.465], ["O", "4a", 0.2585, 0.2329, 0.1048], ["O", "4a", 0.3239, 0.3648, 0.9557], ["O", "4a", 0.3567, 0.2398, 0.769], ["O", "4a", 0.3679, 0.1571, 0.5982], ["O", "4a", 0.4283, 0.484, 0.2902], ["O", "4a", 0.4467, 0.0372, 0.0424], ["O", "4a", 0.4516, 0.4031, 0.1192], ["O", "4a", 0.474, 0.1368, 0.4271], ["O", "4a", 0.4855, 0.0427, 0.745]], "relaxed_in": "r²SCAN", "starting_structure": "a calculated one from the Materials Project"}, "ground_state": {"method": "r²SCAN", "program": "our DFT code", "energy_above_hull_meV_per_atom": 5, "magnetic_order_without_4f_moments": "none"}, "notes_on_the_results": {"notes": ["What a shell has below the lowest energy that is counted, as in the 2s bands of N, O and F, is left out, so its count can be short. That limit may run through a band here, so the marks and centres of P 3p may depend on it.", "The highest energy at which K 3p holds most of the states is −10.65 eV, with no empty range between that and the next filled states.", "The rest of the states lies in shells that aren't named, such as most elements' outer s, or in no orbital, as between the atoms. At the conduction-band bottom it is so large that the named shells are a poor description. Most metals' empty p shells aren't projected on, so their neighbours' counts and shares take in part of that weight."]}, "run_times": {"this_property": ["Our DFT code, r²SCAN single point with density of states (46 atoms, 48 k-points, 320-point k-mesh for the density of states): 3.8 min on 16 vCPUs (AMD EPYC)."]}}